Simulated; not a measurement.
{"formula": "BiB4O6(OH)3", "space_group": "P-1", "property": "Seebeck coefficient against doping and temperature", "of": {"carriers": "electrons"}, "method": {"name": "Boltzmann equation at a constant relaxation time, on HSE06's bands with spin–orbit coupling, as our own script fitted them to its levels and r²SCAN's", "program": "The DFT code and BoltzTraP2 26.3.1", "known_error": "In our only tests with gaps over 1 eV in r²SCAN, on three oxides and TiCoSb, whose gaps reach 2.2 eV, it fell short of all 14 measured coefficients, typically by a third. Our checks add no k-points between the lines that a note describes, so a value can occasionally be off by several times what they show, above all where many bands cross near an edge, as in a supercell."}, "notes": ["Each mass is that of one parabolic band with as many electrons and the same conductivity or Seebeck coefficient.", "The values without an axis are for grains of all orientations side by side. In so low a symmetry the axes are the conductivity's principal ones, which are found anew at each doping and temperature.", "While one sign of carrier conducts, the coefficient depends on how the relaxation time changes with energy, and not on its length. The second set of values has scattering in proportion to the density of states, which in doped crystals missed measurements by more, nearly always falling short, and sometimes had the wrong sign.", "The highest power factor is sought among the dopings of 10¹⁷ to 10²¹ per cm³ that give the coefficient the carriers' own sign, and leave the Fermi level within 0.5 eV of the gap.", "Doping only moves the Fermi level in the static crystal's bands, which is crude at 10²¹ per cm³. Phonon drag and polarons are left out, and whether the crystal can be so doped or so heated isn't calculated.", "The remaining notes are on the crystal's structure and ground state.", "Without spin–orbit coupling, a wide gap in r²SCAN+rVV10 of an oxide of Bi is typically within about 10% of the measured edge of absorption.", "With spin–orbit coupling a gap in r²SCAN+rVV10 is usually too narrow, so it needn't be nearer the real one than the gap without."], "caution": "Some of these results are doubtful; see the notes after them.", "values": {"net_doping_per_cm3": [1e+18, 1e+19, 1e+20, 1e+21], "seebeck_coefficient_microvolt_per_K": {"300 K": [-671, -473, -278, -97], "600 K": [-730, -532, -334, -134], "900 K": [-752, -553, -355, -151]}, "seebeck_coefficient_with_scattering_by_density_of_states_microvolt_per_K": {"300 K": [-628, -431, -239, -103], "600 K": [-728, -529, -333, -147], "900 K": [-759, -561, -362, -164]}, "seebeck_coefficient_by_axis_microvolt_per_K": {"best conducting": {"300 K": [-705, -507, -311, -120], "600 K": [-752, -553, -354, -150], "900 K": [-765, -567, -368, -161]}, "second": {"300 K": [-616, -417, -218, -25], "600 K": [-667, -468, -270, -71], "900 K": [-700, -502, -303, -102]}, "third": {"300 K": [-624, -425, -227, -1], "600 K": [-663, -464, -263, -33], "900 K": [-678, -479, -278, -57]}}, "conductivity_over_relaxation_time_1e18_per_ohm_m_s": {"300 K": [0.0037, 0.037, 0.35, 2.6], "600 K": [0.0026, 0.026, 0.26, 2.2], "900 K": [0.0021, 0.021, 0.21, 1.9]}, "conductivity_over_relaxation_time_by_axis_1e18_per_ohm_m_s": {"best conducting": {"300 K": [0.0067, 0.067, 0.67, 6.2], "600 K": [0.0059, 0.059, 0.59, 5.5], "900 K": [0.0052, 0.052, 0.52, 4.9]}, "second": {"300 K": [0.0024, 0.024, 0.22, 0.94], "600 K": [0.001, 0.01, 0.097, 0.6], "900 K": [0.00064, 0.0064, 0.061, 0.44]}, "third": {"300 K": [0.002, 0.02, 0.18, 0.77], "600 K": [0.00087, 0.0087, 0.082, 0.44], "900 K": [0.00051, 0.0051, 0.048, 0.29]}}, "fermi_level_above_the_conduction_band_bottom_eV": {"300 K": [-0.15, -0.09, -0.02, 0.06], "600 K": [-0.34, -0.23, -0.1, 0.04], "900 K": [-0.55, -0.38, -0.2, 0.01]}, "conductivity_mass_in_electron_masses": {"300 K": [7.6, 7.6, 7.9, 11], "600 K": [11, 11, 11, 13], "900 K": [13, 13, 13, 15]}, "seebeck_mass_in_electron_masses": {"300 K": [4.0, 4.0, 3.9, 3.5], "600 K": [3.1, 3.1, 3.1, 2.6], "900 K": [2.5, 2.5, 2.4, 2.1]}, "highest_power_factor_over_relaxation_time_1e10_W_per_m_K2_s": {"300 K": 3.5, "600 K": 4.5, "900 K": 4.6}, "doping_at_that_power_factor_per_cm3": {"300 K": 3e+20, "600 K": 5e+20, "900 K": 6e+20}, "seebeck_coefficient_at_that_power_factor_microvolt_per_K": {"300 K": -178, "600 K": -192, "900 K": -196}, "gap_of_these_bands_eV": 5.1}, "structure": {"cell": {"a": 4.272, "b": 8.506, "c": 10.426, "alpha": 113.29, "beta": 101.49, "gamma": 90.74}, "sites": [["Bi", "2i", 0.1663, 0.3275, 0.0448], ["H", "2i", 0.0519, 0.3569, 0.785], ["H", "2i", 0.0864, 0.9168, 0.3893], ["H", "2i", 0.4646, 0.5587, 0.3979], ["B", "2i", 0.0093, 0.1108, 0.2441], ["B", "2i", 0.114, 0.7862, 0.5122], ["B", "2i", 0.2508, 0.6231, 0.6543], ["B", "2i", 0.4546, 0.95, 0.1356], ["O", "2i", 0.0219, 0.103, 0.3848], ["O", "2i", 0.0854, 0.721, 0.751], ["O", "2i", 0.1199, 0.4395, 0.8852], ["O", "2i", 0.1365, 0.8039, 0.3905], ["O", "2i", 0.2223, 0.031, 0.8656], ["O", "2i", 0.2448, 0.6447, 0.5284], ["O", "2i", 0.3163, 0.7866, 0.0603], ["O", "2i", 0.3196, 0.093, 0.2086], ["O", "2i", 0.4192, 0.4985, 0.6776]], "relaxed_in": "r²SCAN+rVV10", "starting_structure": "a calculated one from the Open Quantum Materials Database"}, "ground_state": {"method": "r²SCAN+rVV10", "program": "dft", "energy_above_hull_meV_per_atom": 15, "magnetic_order": "none"}, "notes_on_the_results": {"notes": ["The electrons are so heavy that they may hop rather than move in bands, which the calculation assumes.", "The bands are r²SCAN's, corrected by a fit to HSE06's own levels at 40 k-points. Near the edges the fit misses a point that is left out of it by about 1 meV, on average.", "The bands have a gap of 5.10 eV, against a gap of 4.27 eV in r²SCAN with spin–orbit coupling.", "Within 0.3 eV of their bottom, the conduction bands have minima at the zone-boundary point k = (0, 0, 0.5) (one valley). Here k is in the reciprocal axes of the conventional cell. Valleys with a barrier of under 15 meV between them count as one. Where two bands cross, the interpolation can make the crossing look like a valley.", "The sums count the calculated bands' states within 1.2 eV of the band edges, with BoltzTraP2's limit on the Fermi function's argument (fd._FD_XMAX) set to 60. For the second set, our script finds the mean squared velocity at each energy in bins of 0.005 meV, on up to eight randomly shifted k-meshes.", "BoltzTraP2 interpolated the bands from 1,284 k-points that symmetry leaves distinct, and misses further points near the edges by about 1 meV. The crystal's lattice planes lie up to 9.3 Å apart, so each k-point near a band edge was put on a line of 16 across the zone, at right angles to those planes. As a check, the sums were repeated with lines of half as many, and with a Fourier series that is smoother from one line to the next, each time with other random shifts. That changes the given tables of Seebeck coefficients and conductivities by 1% or less, with a coefficient's size taken as at least 86 μV/K and at most 500."]}, "run_times": {"this_property": ["r²SCAN single point, 2 runs (34 atoms): 8 s (36 k-points) and 18 s (128 k-points) on 16 vCPUs (AMD EPYC).", "r²SCAN single point with band energies, 3 runs (34 atoms, 36 k-points): from 10 s (bands at 22 k-points) to 25 s (bands at 15 k-points) on 16 vCPUs, summing to 55 s.", "r²SCAN+SOC single point with band energies, 6 runs (34 atoms, 36 k-points): from 28 s (bands at 10 k-points) to 71 s (bands at 13 k-points) on 16 vCPUs, summing to 5.9 min.", "Gaussian-process model of a hybrid's correction to the bands, 3 runs: 1 to 2 s each on 4 vCPUs (Intel Xeon), summing to 5 s.", "HSE06+SOC single point with band energies, 3 runs (34 atoms, 16 k-points, light settings): from 87 s (bands at 12 k-points) to 96 s (bands at 9 k-points) on 32 vCPUs (AMD EPYC), summing to 4.7 min.", "r²SCAN+SOC single point with band energies, 12 runs (34 atoms, 36 k-points): from 67 s to 14 min (both of those: bands at 89 k-points) on 16 vCPUs (Intel Xeon), summing to 45 min.", "BoltzTraP2, band interpolation and Boltzmann transport, 3 runs (34 atoms, 8 bands): from 18 s (644 irreducible k-points) to 31 s (1,284 irreducible k-points) on 4 vCPUs, summing to 77 s.", "BoltzTraP2, band interpolation and search for valleys (34 atoms, 8 bands, 226 irreducible k-points): 3 s on 4 vCPUs (Intel Xeon).", "Together these used 16 vCPU-hours."]}}